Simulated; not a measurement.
{"formula": "Ni6PdPt", "space_group": "P4/mmm", "property": "band gap", "method": {"name": "HSE06, without phonons or spin–orbit coupling", "program": "dft", "known_error": "In our tests HSE06 closed several narrow gaps, of up to 0.3 eV, and an optical one of 0.75 eV. A zero can also be false where the real crystal has a lower symmetry."}, "notes": ["The remaining notes are on the crystal's structure and ground state.", "r²SCAN can give a metal moments that are too large, or that the real one lacks, and can choose the wrong order."], "structure": {"cell": {"a": 3.615, "c": 7.228}, "sites": [["Ni", "1a", 0, 0, 0], ["Ni", "1b", 0, 0, 0.5], ["Ni", "4i", 0, 0.5, 0.2501], ["Pd", "1c", 0.5, 0.5, 0], ["Pt", "1d", 0.5, 0.5, 0.5]], "relaxed_in": "r²SCAN", "starting_structure": "a calculated one from the Alexandria database"}, "values": {"band_gap_eV": 0.0}, "ground_state": {"method": "r²SCAN", "program": "dft", "energy_above_hull_meV_per_atom": 21, "band_gap_eV": 0.0, "band_gap_with_spin_orbit_eV": 0.0, "magnetic_order": "ferromagnetic"}, "notes_on_the_results": {"notes": ["Neither spin has a gap at the Fermi level in HSE06."]}, "run_times": {"this_property": ["HSE06 single point with band energies (8 atoms, 144 k-points, bands at 8 k-points, spin-polarised): 46 s on 16 vCPUs (AMD EPYC).", "HSE06 single point (8 atoms, 144 k-points, spin-polarised): 19 s on 16 vCPUs (AMD EPYC).", "Together these used 17 vCPU-minutes."]}}